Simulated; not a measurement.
{"formula": "CdSe", "space_group": "F-43m", "property": "point defect", "of": {"defect": "F on Se's site"}, "method": {"name": "HSE06 supercell at one k-point, with the atoms held where r²SCAN+rVV10 left them after a search in PBEsol, and corrected for its size", "program": "VASP 6.6.1, with our DFT code for the band gap and the permittivities, and pydefect 0.10.1 for the correction", "known_error": "Twenty donors' levels were 0.13 eV from measured ones on average, but the eight deeper than 0.1 eV were 0.3 off and the worst 1.2."}, "notes": ["Charges from +1 to −1 were calculated, in a supercell of 54 atoms whose images lie 12.9 Å apart. There, at one mean-value k-point, away from Γ, VASP relaxed ten defect structures with PBEsol, and then, with r²SCAN+rVV10, the best at each charge that the defect held. A relaxation stops, often at its first step in the second functional, once it is predicted to gain under 4 meV more in the first or 8 meV in the second, and that gain is counted. One that runs out of steps may have up to 50 meV left. The size correction (after Kumagai and Oba) uses a static permittivity of 9.9.", "A DX centre isn't ruled out, since the search has missed that deep state of charge −1 in other such donors. Only the nearest neighbours are listed, so longer bonds may be left out.", "A shallow level's depth isn't the hybrid's own, since the model takes its mass and permittivity from the study in r²SCAN."], "caution": "The crystal's structure or ground state is in some doubt; see the notes after the results.", "structure": {"cell": {"a": 6.101}, "sites": [["Cd", "4a", 0, 0, 0], ["Se", "4c", 0.25, 0.25, 0.25]], "relaxed_in": "r²SCAN+rVV10", "starting_structure": "a calculated one from the Materials Project"}, "values": {"host_band_gap_eV": 1.52, "stable_charges": [1, 0], "transition_levels": [{"charges": "+1/0", "above_valence_band_eV": 1.51, "below_conduction_band_eV": 0.01, "kind": "shallow donor"}]}, "ground_state": {"method": "r²SCAN+rVV10", "program": "our DFT code", "energy_above_hull_meV_per_atom": 0, "magnetic_order": "none"}, "notes_on_the_results": {"notes": ["VASP then ran HSE06 on three of the defect's structures and on the perfect cell, with the atoms held. Those are the states that were stable in r²SCAN or might become so, and the hybrid hasn't tested any other charge. The valence-band top is the perfect cell's highest level, moved by r²SCAN's step from its k-point to the true top, and the gap of 1.5 eV is HSE06's by our DFT code.", "As the Fermi level rises through the gap, the defect's charge goes from +1 to 0. (+1/0) is shallow: no deeper state of its electron was found, and a hydrogen-like model with a calculated band mass of 0.11 free-electron masses binds it by roughly 0.015 eV. No negative state was found to be stable in the gap (though the crossing (+1/−1) lies only 0.35 eV inside the conduction band).", "Counting from the valence-band top, the study from r²SCAN+rVV10's energies, in the same gap, has (+1/0) shallow, about 0.015 eV from the conduction-band bottom by a hydrogen-like model.", "At a charge of +1, it has 3 Cd at 2.30 to 2.68 Å, where Se had 4 Cd at 2.64 Å, and lies 0.5 Å off the site.", "The remaining notes are on the crystal's structure and ground state.", "At its size, the gap in r²SCAN+rVV10 is typically 20 to 40% too narrow, by our tests, and can be under half the real one."]}, "run_times": {"this_property": ["Our DFT code, r²SCAN single point, 2 runs (2 atoms): 3 s (6×6×6 k-mesh) and 4 s (9×9×9 k-mesh) on 4 vCPUs (Intel Xeon).", "Our DFT code, r²SCAN single point with band energies, 3 runs (2 atoms): from 3 s (6×6×6 k-mesh, bands at 2 k-points) to 4 s (7×7×7 k-mesh, bands at 4 k-points) on 4 vCPUs, summing to 11 s.", "Our DFT code, HSE06 single point with band energies (2 atoms, 7×7×7 k-mesh, bands at 1 k-point): 12 s on 16 vCPUs (AMD EPYC).", "Our DFT code, r²SCAN DFPT Γ-point phonons, permittivity and Born charges with their ground state (2 atoms, 7×7×7 k-mesh, 10×10×10 k-mesh for the density and further k-points of its own for the field's response): 19 s on 4 vCPUs (AMD EPYC).", "pydefect, finite-size charge corrections, 11 runs: 2 to 3 s each on 4 vCPUs, summing to 24 s.", "Its runs, timed or not, include those on the perfect crystal, and the semilocal search for the defect's structures."]}}